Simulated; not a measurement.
{"material": "amorphous SiO₂/largely crystalline HfO₂ with an oxide layer of 75% Hg and 25% Ta", "family": "dipole layers between amorphous silica and largely crystalline hafnia", "design": {"dopant": "Hg", "codopant": "Ta", "share": 25}, "added_cations_1e14_per_cm2": {"Hg": 5.44, "Ta": 1.81}, "method": "Learned potentials made this structure. NEP89 quenched the two films, and PET-MAD relaxed them, and then, with every mass set to 25 u, melted the middle of the stack at 5000 K, held it at 3200 K for 4.5 ps, cooled it to 1400 K in 9 ps and then to 100 K, and relaxed it. r²SCAN at 500 eV (PAW, Γ point, dipole correction) then relaxed it for up to 12 steps, towards 0.12 eV/Å. Atoms tagged 0 stayed where the potentials put them, and those tagged 2 moved as one body. The undoped stacks' and crystalline oxides' values were calculated beforehand in the DFT code, with the same PAW files. A threshold shift is the vacuum step of a blank, which is the same stack with a layer of HfO₂, less this stack's.", "check_against_measurements": "This method missed its check: for six elements, differences between mean shifts were 0.32 V off, where 0.25 was allowed and predicting no change gives 0.44. That supports a large change's direction, and not its size. The other quantities are unchecked. No measured shift was compared for Hg.", "limits": "There is no silicon channel, gate metal or fixed charge, and the layer was put at the interface by hand. The potentials have no explicit long-range electrostatics. PET-MAD's energies favour large dipoles more than r²SCAN's do, so it probably exaggerates differences between layers. The slab's free faces can set its gap. The melt's height is fixed by an assumed volume for each oxide, which the added thickness mostly repeats.", "note": "This is one small glass. Its step scatters from glass to glass by 0.6 to 1.2 V, depending on the layer, so only the mean of many is a prediction. A state's shares are as the DFT code divides it among the atoms, and another division would give other shares.", "zero_of_the_shifts": "The blank only adds HfO₂ to HfO₂, which should shift nothing, yet its vacuum step lies 0.26 ± 0.05 V from that of the stack with no layer, for an unknown cause. So the zero of these shifts is unsure by about that much, and those from the blank were mostly more negative than the measured ones.", "left_out_of_the_mean_because": "the gap was under 0.2 eV", "r2SCAN": {"vacuum_step_hafnia_less_silica_eV": 1.102, "slab_gap_eV": 0.048, "highest_filled_state_shares": {"Si": 0.0, "O": 0.95, "Hf": 0.04, "Hg": 0.0, "Ta": 0.0}, "lowest_empty_state_shares": {"Si": 0.03, "O": 0.45, "Hf": 0.0, "Hg": 0.52, "Ta": 0.0}, "threshold_shift_V": -2.628, "largest_force_left_eV_per_angstrom": 0.074, "dopants": {"Hg": {"effective_coordination_number": 3.0, "oxygen_bond_angstrom": 2.149, "share_of_its_oxygens_on_Si": 0.5, "share_of_its_oxygens_on_Hf": 0.57}, "Ta": {"effective_coordination_number": 5.2, "oxygen_bond_angstrom": 1.957, "share_of_its_oxygens_on_Si": 0.42, "share_of_its_oxygens_on_Hf": 0.92}}, "Si_O_Si_bridges": 40, "oxygens_on_one_Si": 16, "O_O_bonds": 0}, "structure_from_the_learned_potentials": {"cell_angstrom": [10.5, 10.5, 29.0], "elements": "Si Si O O Si O Si O Si Si O O O O O O Si O O Si O O Si O O O O O Si O O O O Si O O Si Si O O Si O Si Si O O Si Si O O O O O O Si O O O O O O O Si O O Si O Si Si O O Si O O O Hf Hf O Hf Hf O Hf Hf O O O O O O Hf O O O O O O O O O Hf Hf O O O Hf Hf O O O Hf O O O O Hf O Hf O O Hf Hf O Hf Hf Hf Hf O O O O O Hf O Hf O O O O O Hf O O O Hf O Hg O O Hg Hg O O O Hg Hg O Ta Ta O O Hg O O", "tags": "1010111100011110001000011011000000011001111000111010100111000110000100011122122211121221221112212221211211121222212111221211212111222211212111221111111111111111111", "positions_angstrom": [[3.091, 4.36, 11.643], [3.743, 7.962, 6.088], [9.727, 8.972, 10.538], [6.683, 7.696, 7.984], [0.177, 5.049, 10.871], [1.343, 8.043, 9.327], [6.168, 1.516, 13.09], [2.681, 5.608, 9.05], [7.82, 4.75, 7.142], [2.595, 2.684, 7.418], [5.491, 1.182, 6.255], [0.485, 0.833, 10.432], [4.705, 8.423, 15.456], [7.65, 2.033, 13.654], [6.14, 1.535, 11.452], [7.615, 5.301, 8.66], [2.109, 6.927, 8.398], [10.08, 1.79, 8.254], [6.234, 6.951, 10.371], [6.416, 6.373, 8.868], [4.412, 10.348, 8.217], [3.906, 3.559, 7.737], [4.159, 0.345, 6.68], [9.524, 0.334, 12.552], [3.954, 8.282, 10.543], [9.396, 4.462, 6.978], [10.23, 9.388, 15.139], [4.118, 4.164, 10.374], [6.806, 7.455, 6.372], [1.114, 6.364, 7.266], [6.284, 1.548, 8.751], [2.072, 2.208, 8.854], [2.573, 7.153, 5.236], [4.028, 4.717, 8.858], [5.128, 5.672, 8.205], [0.123, 3.579, 10.126], [10.184, 7.881, 9.453], [6.64, 1.864, 7.186], [7.368, 5.939, 6.116], [2.196, 8.819, 15.295], [3.701, 3.416, 13.698], [1.724, 5.234, 11.374], [9.609, 0.041, 10.997], [9.496, 8.738, 6.444], [3.752, 9.564, 5.788], [1.523, 3.654, 6.744], [7.506, 9.451, 17.558], [0.55, 2.159, 9.461], [2.953, 3.581, 15.078], [0.493, 5.216, 5.048], [6.33, 0.061, 13.769], [6.892, 3.44, 6.909], [2.734, 2.936, 12.383], [9.544, 8.254, 8.005], [1.056, 6.641, 5.674], [10.149, 6.318, 9.95], [8.331, 0.694, 10.216], [6.204, 9.678, 10.346], [3.296, 7.754, 7.653], [2.926, 1.389, 6.527], [8.011, 1.134, 6.788], [4.988, 2.417, 13.675], [0.873, 8.302, 14.58], [10.473, 7.84, 5.491], [5.292, 7.533, 5.756], [9.605, 1.288, 6.76], [10.063, 10.273, 6.378], [6.697, 0.726, 10.132], [0.107, 3.94, 6.04], [7.954, 8.522, 5.902], [10.096, 2.412, 5.652], [5.543, 8.322, 10.978], [5.746, 9.102, 20.385], [8.619, 5.191, 19.913], [1.978, 3.988, 22.134], [8.698, 0.487, 23.516], [3.635, 4.71, 16.627], [4.697, 7.493, 21.941], [3.451, 0.489, 23.526], [6.112, 2.239, 22.416], [5.377, 4.613, 15.643], [1.048, 7.66, 19.554], [3.256, 8.106, 16.928], [9.949, 3.991, 21.93], [4.469, 9.091, 18.215], [9.948, 0.49, 21.934], [4.747, 2.242, 23.892], [0.847, 5.709, 20.316], [4.697, 0.493, 21.938], [0.865, 5.739, 22.416], [9.667, 5.047, 12.142], [7.149, 7.893, 18.161], [0.98, 2.427, 20.299], [9.946, 7.49, 21.931], [1.978, 7.491, 22.136], [6.837, 4.118, 17.9], [9.996, 2.242, 23.89], [7.556, 9.24, 23.94], [7.555, 5.735, 23.945], [8.587, 10.455, 14.296], [6.112, 9.239, 22.418], [2.42, 6.273, 16.613], [6.827, 6.837, 14.914], [2.305, 2.24, 23.952], [7.117, 3.782, 19.75], [1.998, 2.078, 18.48], [0.43, 3.732, 17.935], [2.306, 9.24, 23.951], [0.199, 0.899, 18.454], [3.45, 7.489, 23.528], [7.227, 0.489, 22.124], [4.697, 3.997, 21.94], [1.977, 0.489, 22.138], [0.615, 9.414, 20.34], [0.865, 2.239, 22.42], [5.989, 2.166, 20.269], [8.182, 7.273, 19.886], [8.61, 5.05, 16.018], [9.997, 9.236, 23.89], [8.701, 7.486, 23.517], [9.417, 0.309, 19.895], [7.554, 2.237, 23.939], [6.606, 5.655, 16.641], [4.898, 7.486, 19.462], [0.864, 9.238, 22.419], [10.288, 4.015, 19.804], [7.228, 3.989, 22.126], [2.963, 7.254, 19.216], [0.365, 6.795, 14.932], [9.09, 9.774, 17.826], [7.224, 7.487, 22.132], [3.45, 3.989, 23.527], [9.996, 5.737, 23.887], [8.7, 3.987, 23.515], [6.722, 0.171, 18.275], [8.408, 9.19, 20.324], [4.747, 5.74, 23.902], [7.31, 9.486, 15.912], [2.304, 5.74, 23.947], [5.168, 0.359, 19.577], [8.712, 2.46, 19.774], [6.261, 6.011, 20.19], [4.749, 9.242, 23.897], [6.11, 5.737, 22.424], [0.884, 8.398, 12.957], [2.566, 8.248, 11.985], [1.814, 1.003, 16.652], [9.517, 1.109, 15.793], [0.192, 5.791, 16.976], [2.727, 10.077, 9.358], [8.088, 8.682, 13.554], [1.344, 8.822, 17.716], [3.354, 0.908, 19.2], [8.694, 3.495, 12.851], [9.096, 3.063, 16.16], [4.893, 6.406, 17.567], [0.419, 10.332, 16.875], [6.183, 8.544, 14.39], [3.292, 3.529, 18.081], [9.806, 7.183, 18.7], [8.903, 6.643, 14.094], [5.524, 8.226, 12.587], [3.972, 4.894, 12.917]]}, "structure_after_r2SCAN": {"cell_angstrom": [10.5, 10.5, 29.0], "elements": "Si Si O O Si O Si O Si Si O O O O O O Si O O Si O O Si O O O O O Si O O O O Si O O Si Si O O Si O Si Si O O Si Si O O O O O O Si O O O O O O O Si O O Si O Si Si O O Si O O O Hf Hf O Hf Hf O Hf Hf O O O O O O Hf O O O O O O O O O Hf Hf O O O Hf Hf O O O Hf O O O O Hf O Hf O O Hf Hf O Hf Hf Hf Hf O O O O O Hf O Hf O O O O O Hf O O O Hf O Hg O O Hg Hg O O O Hg Hg O Ta Ta O O Hg O O", "tags": "1010111100011110001000011011000000011001111000111010100111000110000100011122122211121221221112212221211211121222212111221211212111222211212111221111111111111111111", "positions_angstrom": [[3.081, 4.304, 11.638], [3.743, 7.962, 6.088], [9.716, 8.951, 10.521], [6.683, 7.696, 7.984], [0.175, 5.017, 10.874], [1.343, 8.05, 9.298], [6.166, 1.429, 13.084], [2.676, 5.598, 9.027], [7.82, 4.75, 7.142], [2.595, 2.684, 7.418], [5.491, 1.182, 6.255], [0.501, 0.794, 10.403], [4.714, 8.247, 15.344], [7.621, 1.979, 13.663], [6.174, 1.489, 11.437], [7.615, 5.301, 8.66], [2.109, 6.927, 8.398], [10.08, 1.79, 8.254], [6.279, 6.932, 10.37], [6.416, 6.373, 8.868], [4.412, 10.348, 8.217], [3.906, 3.559, 7.737], [4.159, 0.345, 6.68], [9.517, 0.341, 12.515], [3.997, 8.227, 10.405], [9.396, 4.462, 6.978], [10.222, 9.202, 15.0], [4.116, 4.158, 10.362], [6.806, 7.455, 6.372], [1.114, 6.364, 7.266], [6.284, 1.548, 8.751], [2.072, 2.208, 8.854], [2.573, 7.153, 5.236], [4.028, 4.717, 8.858], [5.128, 5.672, 8.205], [0.127, 3.558, 10.106], [10.193, 7.862, 9.455], [6.64, 1.864, 7.186], [7.368, 5.939, 6.116], [2.21, 8.682, 15.162], [3.667, 3.289, 13.667], [1.728, 5.196, 11.36], [9.609, 0.019, 10.976], [9.496, 8.738, 6.444], [3.752, 9.564, 5.788], [1.523, 3.654, 6.744], [7.57, 9.24, 17.449], [0.554, 2.139, 9.469], [2.874, 3.433, 15.018], [0.493, 5.216, 5.048], [6.324, -0.034, 13.728], [6.892, 3.44, 6.909], [2.713, 2.858, 12.307], [9.544, 8.254, 8.005], [1.056, 6.641, 5.674], [10.183, 6.295, 9.933], [8.356, 0.671, 10.154], [6.231, 9.655, 10.291], [3.296, 7.754, 7.653], [2.926, 1.389, 6.527], [8.011, 1.134, 6.788], [4.916, 2.256, 13.617], [0.903, 8.184, 14.418], [10.473, 7.84, 5.491], [5.292, 7.533, 5.756], [9.605, 1.288, 6.76], [10.063, 10.273, 6.378], [6.723, 0.705, 10.117], [0.107, 3.94, 6.04], [7.954, 8.522, 5.902], [10.096, 2.412, 5.652], [5.56, 8.31, 10.924], [5.826, 8.881, 20.204], [8.688, 4.969, 19.739], [2.056, 3.767, 21.948], [8.776, 0.266, 23.33], [3.645, 4.567, 16.541], [4.774, 7.272, 21.755], [3.529, 0.268, 23.34], [6.19, 2.018, 22.23], [5.373, 4.403, 15.494], [1.089, 7.432, 19.404], [3.259, 7.942, 16.834], [10.026, 3.771, 21.744], [4.524, 8.891, 18.071], [10.025, 0.269, 21.748], [4.825, 2.022, 23.706], [0.926, 5.483, 20.126], [4.775, 0.272, 21.752], [0.942, 5.518, 22.23], [9.633, 4.995, 12.1], [7.202, 7.676, 17.988], [1.073, 2.234, 20.106], [10.024, 7.27, 21.745], [2.055, 7.27, 21.95], [6.925, 3.909, 17.713], [10.073, 2.021, 23.704], [7.633, 9.019, 23.754], [7.632, 5.514, 23.759], [8.585, 10.345, 14.249], [6.19, 9.018, 22.232], [2.413, 6.115, 16.464], [6.824, 6.683, 14.748], [2.382, 2.019, 23.765], [7.198, 3.552, 19.573], [2.073, 1.884, 18.308], [0.448, 3.542, 17.723], [2.383, 9.019, 23.764], [0.286, 0.678, 18.31], [3.527, 7.269, 23.342], [7.304, 0.268, 21.938], [4.775, 3.776, 21.754], [2.055, 0.269, 21.952], [0.673, 9.195, 20.159], [0.942, 2.018, 22.233], [6.061, 1.947, 20.082], [8.234, 7.042, 19.731], [8.646, 4.895, 15.829], [10.074, 9.015, 23.704], [8.779, 7.265, 23.331], [9.486, 0.073, 19.744], [7.632, 2.016, 23.753], [6.622, 5.435, 16.474], [4.95, 7.275, 19.326], [0.941, 9.018, 22.233], [10.36, 3.805, 19.625], [7.305, 3.769, 21.94], [3.01, 7.074, 19.014], [0.448, 6.637, 14.639], [9.157, 9.551, 17.661], [7.302, 7.266, 21.946], [3.527, 3.768, 23.341], [10.074, 5.516, 23.701], [8.778, 3.766, 23.329], [6.792, -0.036, 18.146], [8.461, 8.968, 20.144], [4.824, 5.519, 23.716], [7.34, 9.309, 15.794], [2.382, 5.519, 23.761], [5.221, 0.151, 19.438], [8.786, 2.245, 19.588], [6.332, 5.806, 20.001], [4.826, 9.021, 23.71], [6.188, 5.516, 22.237], [0.924, 8.433, 12.802], [2.637, 8.235, 11.908], [1.876, 0.812, 16.476], [9.556, 0.942, 15.704], [0.213, 5.642, 16.777], [2.78, 10.114, 9.459], [8.07, 8.61, 13.382], [1.376, 8.623, 17.573], [3.419, 0.714, 19.012], [8.681, 3.452, 12.885], [9.132, 2.899, 16.13], [4.922, 6.184, 17.413], [0.479, 10.149, 16.729], [6.19, 8.422, 14.32], [3.33, 3.386, 17.991], [9.859, 6.975, 18.521], [8.926, 6.631, 14.051], [5.438, 8.217, 12.514], [3.969, 4.78, 12.917]]}, "run_times": ["melt and quench of 2 cells with the learned potential PET-MAD, 64 runs (163 atoms): 2,090 to 4,747 s each on 4 vCPUs (AMD EPYC, Intel Xeon).", "r²SCAN relaxation, 121 runs (163 atoms): 178 to 1,068 s each on 16 vCPUs (AMD EPYC, Intel Xeon).", "HSE06 single point, 3 runs (163 atoms): 569 to 988 s each on 16 vCPUs (AMD EPYC, Intel Xeon)."]}